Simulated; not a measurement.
{"formula": "Ti6Sn5", "space_group": "P6_3/mmc", "property": "magnetic moments under pressure", "method": {"name": "r²SCAN, from cells of slightly less and more volume with the shape and atoms relaxed, at 0 K", "program": "dft", "known_error": "In our tests of r²SCAN on three strongly magnetic metals, the net moment's fall with pressure was within 12% of the measured one in two of them, but three times too small in YFe₂, and in 29 crystals whose d ln m/d ln V was 1 or more, another meta-GGA found no magnetic order in half, and typically differed by a factor of two in the rest."}, "notes": ["The values leave out spin–orbit coupling."], "caution": "The crystal's structure or ground state is in some doubt; see the notes after the results.", "values": {"log_moment_slope_with_log_volume": 6.58, "hydrostatic_bulk_modulus_GPa": 111}, "structure": {"cell": {"a": 9.265, "c": 5.7}, "sites": [["Ti", "6g", 0.5, 0, 0], ["Ti", "6h", 0.1561, 0.3122, 0.25], ["Sn", "2a", 0, 0, 0], ["Sn", "2c", "1/3", "2/3", 0.25], ["Sn", "6h", 0.7954, 0.5908, 0.25]], "relaxed_in": "r²SCAN", "starting_structure": "a measured one from the Crystallography Open Database"}, "ground_state": {"method": "r²SCAN", "program": "dft", "energy_above_hull_meV_per_atom": 0, "magnetic_order": "antiferromagnetic", "kind_of_order_is_decided_in_this_method": false}, "notes_on_the_results": {"notes": ["With 2% less and more volume (steps of 0.02 in ln V), and the shape and atoms relaxed, in the same magnetic order, the pressure changes by +2.33 and −2.11 GPa, which is a bulk modulus of 111 GPa. Each 1% of volume changes a by 0.34% and c by 0.33%.", "The integral of the spin density's size, which is 0.20 μB per atom, changes by −11.02% when squeezed and by +15.29% when stretched, so d ln m/d ln V is 6.58.", "The remaining notes are on the crystal's structure and ground state.", "Learned potentials relaxed some other structures of this formula and put them higher, and DFT didn't calculate them, so one may still be lower.", "The magnetic order is undecided, since the lowest states are too close to rank with confidence. DFT often gives a metal weak moments that the real one lacks, so this one's may not be real."]}, "run_times": {"this_property": ["r²SCAN relaxation in a fixed cell, 6 runs (44 atoms, 112 k-points, spin-polarised): from 17 min (3 steps) to 37 min (5 steps) on 16 vCPUs (AMD EPYC), summing to 2.8 h."]}}